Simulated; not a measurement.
{"formula": "Ti4CoCu", "space_group": "P4/mmm", "property": "magnetocrystalline anisotropy and orbital moments", "method": {"name": "r²SCAN with spin–orbit coupling, in the projected form, by second variation, summed by tetrahedra", "program": "dft", "known_error": "On 20 ferromagnetic metals in our tests, given their measured structures and orders, it had the measured easy direction for 16 and the anisotropy constant within a factor of two for 10, but another order can reverse its sign. r²SCAN has no unique form for spins that can tilt. On 60 random magnets with small cells, in the DFT code but with smearing, older PAW data and coarser k-meshes, the spin–orbit part in its multicollinear form, which we trust less, differed from the projected form's by a median of 21%, and had the other sign for 6. In the projected form, second variation came within 10% of self-consistent runs for 56 of the 58 of those that had both."}, "notes": ["The anisotropy is for 0 K, and includes the dipolar energy. We haven't tested the orbital moments against measurements.", "An element's sites are numbered as they come in the structure.", "The remaining notes are on the crystal's structure and ground state.", "r²SCAN puts the magnetic metals Cr, Fe and Co too low in energy beside many of their compounds, so one that has been made can seem unstable, most of all where that element is among its competing phases.", "r²SCAN can give a metal moments that are too large, or that the real one lacks, and can choose the wrong order."], "caution": "The crystal's structure or ground state is in some doubt; see the notes after the results.", "values": {"anisotropy_constant_MJ_per_m3": -0.024, "anisotropy_energy_meV_per_magnetic_atom": -0.014, "easy_plane_at_right_angles_to": "c", "direction_is_clear_of_the_k_point_error": true, "spin_magnetisation_T": 0.08, "orbital_moments_μB": {"spins along c": {"Ti2": -0.006, "Co": 0.037}, "spins along a": {"Ti2": -0.006, "Co": 0.04}}}, "structure": {"cell": {"a": 2.961, "c": 10.139}, "sites": [["Ti", "2g", 0, 0, 0.3323], ["Ti", "2h", 0.5, 0.5, 0.1488], ["Co", "1a", 0, 0, 0], ["Cu", "1d", 0.5, 0.5, 0.5]], "relaxed_in": "r²SCAN", "starting_structure": "a calculated one from the Open Quantum Materials Database"}, "ground_state": {"method": "r²SCAN", "program": "dft", "energy_above_hull_meV_per_atom": 10, "magnetic_order": "ferromagnetic", "kind_of_order_is_decided_in_this_method": false}, "notes_on_the_results": {"notes": ["Spin–orbit coupling is added to the collinear state by second variation. In r²SCAN the spin moments within atomic spheres are Ti2 −0.15, Co 1.22 μB.", "The spins lie in the plane at right angles to c. Along c they cost 0.0135 meV per magnetic atom more, so K = −0.0244 MJ/m³, to within about 0.0011 from the k-points and how they are summed.", "In meV per magnetic atom, the energy along a less that along c is made of −0.0066 from spin–orbit coupling in second variation with smearing, +0.0008 from removing the smearing and −0.0077 from the dipolar fields between the atoms (without a sample's shape). Half the change in each element's spin–orbit energy is Ti −0.0002, Co −0.0066, Cu −0.0001. That splits what two elements cause together equally between them, and would add up to the first part if second order were exact.", "Orbital moments are means over a site's atoms, projected on orthogonalised (Löwdin) atomic orbitals, in second variation, and positive where parallel to the atom's spin.", "The anisotropy field 2|K|/M would be 0.75 T, but no field, magnetic hardness or energy product is given as a value where μ₀M is under 0.2 T.", "The dipolar part is summed over the spin density of the run without spin–orbit coupling. It leaves out each atom's field on itself, taking an atom to be all the points that lie nearest to it. With touching spheres as the atoms, it would be −0.0069 meV per magnetic atom, in place of −0.0077.", "In its projected form, r²SCAN sees the spin density only along the direction that is being tested, so a tilt of the spins away from that direction has no exchange field.", "The finest k-mesh has 3,888 points. The directions' energies are summed on it by tetrahedra, which have no smearing but converge more slowly with the k-mesh. The density, the spin and orbital moments and the elements' shares have a Gaussian smearing of 0.1 eV. The PAW data and the cutoff, of 561 eV, are the defaults of the DFT code.", "The remaining notes are on the crystal's structure and ground state.", "The magnetic order is undecided, since the lowest states are too close to rank with confidence."]}, "run_times": {"this_property": ["r²SCAN single point (6 atoms, 486 k-points, spin-polarised): 43 s on 4 vCPUs (Intel Xeon).", "NumPy and SciPy, dipolar sum over the spin density: 6 s on 4 vCPUs (Intel Xeon).", "r²SCAN single point with force-theorem magnetic anisotropy, continued from the converged state (6 atoms, 486 k-points, 3,888-point k-mesh for the non-self-consistent bands, spin-polarised): 5.8 min on 4 vCPUs (Intel Xeon).", "Together these used 26 vCPU-minutes."]}}